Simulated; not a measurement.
{"material": "amorphous Ga₂O₃", "defect": "Hf in place of Ga", "method": "These results are calculated by density functional theory, in the hybrid HSE06 unless a key names another functional. The film is modelled by 6 periodic cells, with no surface, which were chosen from 8 for a low energy and a wide gap. First the learned potential PET-MAD-S 1.6 quenched them from the melt at about 50 K/ps, with springs to keep hot anions from pairing. r²SCAN then aged each by keeping whichever of over 100 local disturbances lowered it, and r²SCAN+rVV10 relaxed it to zero stress. Plain r²SCAN then relaxed its atoms once more. Each site is a random Ga atom of a cell. The film only relaxes about the defect, and isn't melted or annealed with it, so an impurity that was there during growth may be bonded otherwise. Our plane-wave PAW DFT code relaxed each charge at fixed volume and spin, first in r²SCAN (500 eV) from distorted starts and from the neighbouring charges' structures, and then in HSE06 (450 eV) from the best of those, at the k-point (¼, ¼, ¼), with Γ too for the band edges. Spin–orbit coupling and zero-point motion are left out. Charged cells have Kumagai and Oba's correction, and vertical levels that of Gake et al., both in our own code, with the film's dielectric constants from perturbation theory in r²SCAN, at Γ in one to three of its cells.", "known_error": "In our tests, mostly on vacancies, H and main-group guests in oxides and nitrides, a site's thermodynamic level in HSE06 moved by 0.05 eV in VASP at the same structures (root mean square), by 0.2 in a cell four times as large, and by 0.2 with 60% more starts, which moved a mean of six sites by 0.1. Most hardly moved, and a few by 1 eV or more. Those starts moved HSE06's vertical levels by 0.4 eV, and formation energies in both HSE06 and r²SCAN by 0.2, apart from two sites in Si₃N₄. Where we compared them, HSE06's gaps of such cells lay from about 1.5 eV under measured ones (SiO₂ and AlN) to about 1 over (Nb₂O₅), so whether a level near an edge is in a real film's gap isn't settled.", "check_against_measurements": "In HSE06, eleven vertical levels in amorphous oxides were 0.9 eV from measured absorption, photoemission and detrapping energies (root mean square), which misses our bar of 0.6, though an absorption also has the attraction that these leave out. The error in a change was 1.2 eV, against 2.1 for predicting none. HSE06's thermodynamic levels in two silicate glasses failed against redox potentials in melts: under 80% of pairs were in order, and changes were worse than predicting none. A melt compensates each charge and these cells don't, and the errors follow the defect's charge, by about 1 eV for each unit.", "definitions": "A level is the Fermi level at which two relaxed charges are equal in energy, whatever barrier lies between them. A vertical level keeps the atoms of its first charge, and has no attraction between electron and hole. Each method's edges are its own highest filled and lowest empty levels of the same cell with nothing added. They can be tail states, and they and the film's own traps can lie on the miscoordinated atoms that a fast quench leaves. U is the level at which a charge gains an electron less that at which it loses one. It is given only at sites where every carrier is on or beside the defect, and the spin on the Hf changes in both steps with no bond between anions made or broken, so its mean needn't be the difference of the mean levels. A carrier counts as spread if under about half of it lies in a sphere of 15 atoms' volume. So small a cell can't hold a shallow, hydrogen-like state. A state with no unpaired electron is spin-restricted. Each method has its own state of each charge, which is the lowest that it found, except that one with a spread carrier has to be 0.7 eV lower to count, and one with a carrier trapped elsewhere 0.5 eV. Charges that weren't tried can be lower, as the film itself can trap further carriers. A bond is any contact within 0.45 Å of the covalent radii's sum that no third atom bridges at over 80°. Formation energies have the Fermi level at the method's own valence edge, and exchange atoms with hcp Hf and α-Ga. They leave out what the glass itself gained, where undoing the defect shows a gain. If the Hf held all the change, its formal valence would be the charge plus 3. An atom's spin or share is that in its Voronoi cell.", "charges_tried": ["+1", "0", "−1"], "site": "5 of 6", "place_angstrom": [6.39, 2.27, 8.42], "bonds_of_the_Ga_that_was_there_in_r2scan": "O at 1.87, O at 1.87, O at 1.88, O at 1.90 Å", "the_host_cells_atoms_by_number_of_bonds_in_r2scan": {"Ga": {"4": 17, "5": 22, "6": 3}, "O": {"2": 1, "3": 54, "4": 8}}, "structure_before_relaxing_made_from_the_r2scan_host": {"lattice_angstrom": [[10.882, 0.037, -0.084], [0.038, 10.499, -0.013], [-0.081, -0.012, 10.532]], "positions_angstrom": {"Ga1": [7.03, 3.82, 4.78], "Ga2": [2.25, 4.35, 4.91], "Ga3": [0.13, 8.71, 8.74], "Ga4": [3.5, 2.39, 10.21], "Ga5": [4.71, 9.32, 2.86], "Ga6": [4.74, 5.57, 3.38], "Ga7": [6.81, 8.85, 5.44], "Ga8": [7.49, 9.39, 2.06], "Ga9": [9.65, 9.71, 4.56], "Ga10": [5.75, 0.45, 0.28], "Ga11": [3.3, 2.16, 6.96], "Ga12": [8.71, 1.4, 6.09], "Ga13": [9.72, 4.22, 1.78], "Ga14": [6.18, 3.78, 1.15], "Ga15": [8.01, 6.52, 3.33], "Ga16": [10.08, 4.19, 5.67], "Ga17": [5.25, 7.58, 8.38], "Ga18": [0.63, 6.13, 3.08], "Ga19": [3.73, 9.44, 6.24], "Ga20": [4.33, 2.37, 3.46], "Ga21": [3.18, 7.29, 1.44], "Ga22": [5.77, 1.2, 5.47], "Ga23": [9.52, 2.74, 8.77], "Ga24": [3.07, 5.84, 9.56], "Ga25": [6.02, 7.25, 0.77], "Ga26": [4.87, 4.76, 6.8], "Ga27": [2.9, 10.19, 8.76], "Ga28": [0.58, 1.2, -0.06], "Ga29": [8.49, 0.08, 9.2], "Ga30": [8.65, 1.69, 1.49], "Ga31": [2.4, 0.4, 1.94], "Ga32": [0.32, 1.85, 3.88], "Ga33": [8.45, 7.88, 9.49], "Ga34": [7.88, 5.08, 9.71], "Ga35": [0.38, 5.89, -0.16], "Ga36": [10.35, 8.97, 1.28], "Ga37": [7.83, 6.4, 6.58], "Ga38": [0.29, 7.05, 6.09], "Ga39": [1.63, 9.01, 3.83], "Ga40": [1.24, 3.59, 8.26], "Ga41": [2.48, 4.13, 1.76], "O42": [3.3, 8.77, 4.62], "O43": [4.2, 0.75, 2.54], "O44": [6.68, 0.57, 9.2], "O45": [1.09, 10.23, 9.18], "O46": [3.31, 4.25, 0.1], "O47": [1.93, 6.86, 0.17], "O48": [5.47, 10.03, 6.07], "O49": [6.59, 7.87, 9.62], "O50": [7.78, 3.4, 8.97], "O51": [6.71, 4.86, 6.34], "O52": [6.95, 1.89, 6.66], "O53": [4.81, 3.92, 2.36], "O54": [4.06, 1.87, 5.28], "O55": [8.02, 7.46, 4.92], "O56": [10.19, 2.4, 2.28], "O57": [9.59, 5.05, 0.06], "O58": [0.23, 2.86, 9.76], "O59": [0.67, 10.34, 1.18], "O60": [6.36, 7.61, 6.83], "O61": [7.96, 3.42, 1.56], "O62": [9.43, 1.32, -0.16], "O63": [10.18, 0.94, 4.99], "O64": [4.86, 3.08, 7.71], "O65": [0.5, 3.53, 4.64], "O66": [2.97, 9.03, 2.12], "O67": [3.84, 8.72, 7.99], "O68": [7.64, 7.46, 1.82], "O69": [0.21, 8.63, 5.06], "O70": [11.5, 7.93, 2.47], "O71": [10.33, 7.66, 10.18], "O72": [4.34, 5.92, 8.11], "O73": [3.88, 0.43, 10.1], "O74": [8.68, 3.15, 5.12], "O75": [9.2, 9.07, 8.25], "O76": [1.01, 7.71, 7.57], "O77": [4.12, 4.98, 5.07], "O78": [0.69, 4.83, 1.65], "O79": [2.37, 3.75, 6.66], "O80": [9.24, 1.18, 7.84], "O81": [6.21, 2.33, 4.04], "O82": [9.22, -0.9, 2.78], "O83": [6.7, 5.23, 3.6], "O84": [2.81, 5.82, 2.65], "O85": [6.5, 5.37, 0.25], "O86": [10.45, 3.56, 7.34], "O87": [1.27, 6.02, 4.84], "O88": [5.7, 9.27, 1.15], "O89": [4.94, 7.18, 2.47], "O90": [2.6, 3.2, 3.38], "O91": [2.5, 2.25, 8.68], "O92": [1.51, 0.41, 3.61], "O93": [8.66, 9.34, 0.27], "O94": [6.35, 9.35, 3.68], "O95": [9.68, 5.94, 6.08], "O96": [2.8, 0.35, 7.02], "O97": [7.14, 0.73, 1.64], "O98": [4.34, 7.11, -0.1], "O99": [8.36, 6.29, 8.43], "O100": [9.62, 5.59, 3.08], "O101": [5.41, 2.44, 10.53], "O102": [2.17, 1.97, 0.94], "O103": [1.34, 5.28, 8.9], "O104": [8.18, 10.11, 5.59], "Hf105": [6.39, 2.27, 8.42]}}, "gap_in_hse06_ev": 3.75, "gap_in_r2scan_ev": 2.52, "levels": [{"charges": "+1/0", "above_valence_edge_in_hse06_ev": null, "below_conduction_edge_in_hse06_ev": null, "notes_on_hse06": ["Here there is no value, as a carrier is spread over the cell at charge 0."]}, {"charges": "0/−1", "above_valence_edge_in_hse06_ev": null, "below_conduction_edge_in_hse06_ev": null, "notes_on_hse06": ["Here there is no value, as a carrier is spread over the cell at charge 0 and −1."]}], "states_in_hse06": [{"charge": "+1", "unpaired_electrons": 0, "lowest_of_the_charges_tried_at_fermi_levels": "throughout the gap", "formation_energy_in_r2scan_ev": -6.11, "correction_included_in_hse06_ev": 0.39, "bonds_of_the_added_Hf": "O at 1.99, O at 2.00, O at 2.01, O at 2.02, O at 2.35, O at 2.46 Å", "unpaired_electrons_tried_in_either_method": [0], "starts": {"HSE06": 1, "r²SCAN": 6}, "largest_force_ev_per_angstrom": 0.018, "relaxed_positions_of_atoms_that_moved_over_0.15_angstrom": {"Ga10": [5.66, 0.46, 0.42], "Ga11": [3.34, 2.09, 6.82], "Ga22": [5.78, 0.9, 5.05], "Ga29": [8.46, 0.06, 9.36], "O44": [6.63, 0.44, 9.31], "O48": [5.5, 10.01, 6.25], "O52": [6.81, 1.82, 6.33], "O54": [4.07, 1.7, 5.14], "O68": [7.6, 7.53, 1.94], "O80": [8.7, 1.39, 7.9], "O81": [6.18, 2.34, 3.87], "O94": [6.27, 9.69, 3.86], "Hf105": [6.52, 2.18, 8.28]}}, {"charge": "0", "unpaired_electrons": 1, "carriers": "some spread over the cell", "bonds_of_the_added_Hf": "O at 1.99, O at 2.00, O at 2.01, O at 2.02, O at 2.35, O at 2.45 Å", "atoms_with_most_spin": [{"atom": "Ga37", "spin": 0.02, "from_the_added_atom_angstrom": 4.7, "bonds": "O at 1.92, O at 1.92, O at 1.93, O at 1.98, O at 1.99 Å"}], "unpaired_electrons_tried_in_either_method": [1], "starts": {"HSE06": 2, "r²SCAN": 7}, "largest_force_ev_per_angstrom": 0.016, "relaxed_positions_of_atoms_that_moved_over_0.15_angstrom": {"Ga10": [5.65, 0.47, 0.43], "Ga11": [3.34, 2.09, 6.81], "Ga22": [5.79, 0.9, 5.05], "Ga29": [8.46, 0.06, 9.36], "O43": [4.23, 0.79, 2.4], "O44": [6.63, 0.44, 9.31], "O48": [5.51, 10.01, 6.26], "O52": [6.82, 1.82, 6.34], "O54": [4.08, 1.7, 5.13], "O80": [8.7, 1.39, 7.91], "O81": [6.18, 2.34, 3.87], "O94": [6.27, 9.7, 3.86], "Hf105": [6.51, 2.17, 8.29]}}, {"charge": "−1", "unpaired_electrons": 0, "carriers": "some spread over the cell", "bonds_of_the_added_Hf": "O at 1.99, O at 2.01, O at 2.01, O at 2.01, O at 2.35, O at 2.43 Å", "other_minima": [{"uncorrected_energy_over_this_in_hse06_ev": 0.62, "unpaired_electrons": 2}, {"uncorrected_energy_over_this_in_hse06_ev": 0.84, "unpaired_electrons": 2}], "unpaired_electrons_tried_in_either_method": [0, 2], "starts": {"HSE06": 4, "r²SCAN": 11}, "largest_force_ev_per_angstrom": 0.037, "relaxed_positions_of_atoms_that_moved_over_0.15_angstrom": {"Ga7": [6.83, 8.84, 5.59], "Ga10": [5.63, 0.47, 0.45], "Ga11": [3.33, 2.08, 6.81], "Ga22": [5.79, 0.9, 5.06], "Ga29": [8.45, 0.06, 9.37], "O43": [4.24, 0.8, 2.37], "O44": [6.62, 0.44, 9.32], "O48": [5.51, 10.01, 6.27], "O52": [6.81, 1.82, 6.34], "O54": [4.08, 1.69, 5.13], "O68": [7.61, 7.54, 1.94], "O80": [8.69, 1.39, 7.92], "O81": [6.18, 2.33, 3.87], "O94": [6.27, 9.7, 3.87], "Hf105": [6.5, 2.17, 8.29]}}]}